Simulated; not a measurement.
{"formula": "NaEuHgSb", "space_group": "F-43m", "property": "refractive index and optical absorption", "method": {"name": "r²SCAN+rVV10 by independent particles, moved to HSE06's gap, without excitons, local fields, phonons or spin–orbit coupling", "program": "dft", "known_error": "In our test on PbTe, whose gap spin–orbit coupling nearly closes, this method falsely made it a solar cell of 28% efficiency."}, "notes": ["Spin–orbit coupling, which is left out, may change the gap and this spectrum.", "The onsets share the error of HSE06's gap. In our tests on three rock-salt chalcogenides of divalent europium, HSE06's gap was 1 to 1.5 eV narrower than the measured one, and we have no test on its other compounds.", "Coordinates of k are in the reciprocal axes of the conventional cell.", "The remaining notes are on the crystal's structure and ground state.", "r²SCAN can make the volume of a compound of divalent Eu 5% too small.", "r²SCAN puts europium's filled 4f states too high, so the real gap may be much wider than r²SCAN's.", "The ground state's two gaps alone don't show whether spin–orbit coupling has inverted the bands.", "With spin–orbit coupling a gap in r²SCAN+rVV10 is usually too narrow, unless the bands are inverted, so it needn't be nearer the real one than the gap without.", "r²SCAN+rVV10 can choose the wrong magnetic order, or give one to a crystal that really has none."], "caution": "Some of these results are doubtful; see the notes after them.", "structure": {"cell": {"a": 7.61}, "sites": [["Na", "4a", 0, 0, 0], ["Eu", "4b", 0.5, 0.5, 0.5], ["Hg", "4c", 0.25, 0.25, 0.25], ["Sb", "4d", 0.75, 0.75, 0.75]], "relaxed_in": "r²SCAN+rVV10", "starting_structure": "a calculated one from the Open Quantum Materials Database"}, "values": {"refractive_index_at_long_wavelengths": 4.86, "electronic_permittivity": 23.6, "refractive_index_at_589_nm": 5.63, "abbe_number": null, "onset_of_direct_absorption_at_1_per_μm_eV": 0.81, "onset_above_band_gap_eV": 0.05, "onset_of_direct_absorption_at_10_per_μm_eV": 0.89, "direct_absorption_at_589_nm_per_μm": 80, "efficiency_of_an_ideal_solar_cell_0.5_μm_thick_by_direct_absorption_percent": 23.8}, "ground_state": {"method": "r²SCAN+rVV10", "program": "dft", "energy_above_hull_meV_per_atom": 0, "magnetic_order": "ferromagnetic"}, "notes_on_the_results": {"notes": ["Spin–orbit coupling takes much of r²SCAN+rVV10's gap, so this spectrum, which lacks it, may be far from the real one.", "Every transition is moved up by 0.48 eV, which makes the least direct gap 0.81 eV, as in HSE06. The band gap in HSE06 is 0.76 eV, and without phonons nothing is absorbed between the two.", "The transition across r²SCAN+rVV10's least direct gap, at a point near k = (0.4, 0.4, 0), is allowed: its Kane energy 2|p|²/m is 1.38 eV, as a mean over polarisations.", "Up to 8 eV, the mean ε₂, smoothed by 0.1 eV, has peaks of 31 at 1.0 eV, 32 at 2.1 eV and 3.7 at 7.3 eV.", "Light of 589 nm lies above the direct gap, so the index there is the real part of a complex one, which we haven't tested and which can change fast with the wavelength. The index doesn't rise from 656 nm to 486, where it is 5.62 and 3.99, so it has no Abbe number.", "Sunlight (AM1.5G) offers 56.9 mA/cm² above the band gap of 0.76 eV, of which a film 500 nm thick on a mirror, with no reflection at its front, absorbs 53.9. With only the radiative loss of a perfect absorber with that gap, a film's efficiency would be 23.8%. That is as uncertain as the absorption near the edge.", "The shift exceeds the gap that it corrects, so the strength of the absorption near the edge is uncertain. Where that absorption is strong, the index is uncertain too, even at long wavelengths. In a magnet one shift for all transitions is crude, and those within an ion's own shell, which colour many such crystals, are missing. r²SCAN+rVV10 misplaces the f levels of Eu, so the transitions from or to them are unreliable."]}, "run_times": {"this_property": ["HSE06 single point with band energies, 4 runs (4 atoms, 4×4×4 k-mesh, spin-polarised): from 13 s to 18 s (both of those: bands at 3 k-points) on 16 vCPUs (AMD EPYC), summing to 62 s.", "PBEsol+U single point (4 atoms, 3×3×3 k-mesh, spin-polarised): 4 s on 4 vCPUs (AMD EPYC).", "HSE06 single point (4 atoms, 4×4×4 k-mesh, spin-polarised): 13 s on 16 vCPUs (AMD EPYC).", "r²SCAN+rVV10 single point with independent-particle optics (4 atoms, 432 k-points, 67 bands, k·p interpolation between the k-points, spin-polarised): 37 s on 4 vCPUs (Intel Xeon).", "r²SCAN+rVV10 single point with independent-particle optics (4 atoms, 432 k-points, 1 k-point for the optics, 18 empty bands, spin-polarised): 38 s on 4 vCPUs (Intel Xeon).", "Together these used 25 vCPU-minutes."]}}